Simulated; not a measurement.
{"formula": "YCuMg14O16", "space_group": "P4/mmm", "property": "effective masses", "method": {"name": "r²SCAN without spin–orbit coupling or phonons, as the bare bands' conductivity masses, averaged over each edge's carriers at 300 K", "program": "The DFT code and BoltzTraP2 26.3.1"}, "notes": ["A carrier's mass is the harmonic mean over directions.", "The distance to the next band is the least at one k-point, among the states within 0.1 eV of the edge.", "Values are capped at 50 mₑ. A heavier mass is only rough, and the interpolation's noise can make it far too light.", "The calculated cell is nearly 16 copies of a smaller one. That folds the bands, so the next band can be the same one, brought from another wavevector.", "The remaining notes are on the crystal's structure and ground state.", "r²SCAN binds monovalent Cu in oxides too weakly against divalent Cu and the metal, by about 0.1 eV for each Cu atom in our test against measurement. So it makes Cu₂O unstable against CuO and Cu, though the real one is stable.", "r²SCAN puts Cu's and Ag's filled d levels too high, so such a compound's gap is typically 0.8 to 1.5 eV too narrow, and can close."], "caution": "Some of these results are doubtful; see the notes after them.", "values": {"electron_mass_mₑ": 0.37, "electron_density_of_states_mass_mₑ": 0.36, "effective_density_of_conduction_states_at_300_K_per_cm3": 5.5e+18, "distance_to_the_next_conduction_band_eV": 0.99, "hole_mass_mₑ": 3.8, "hole_masses_by_direction_mₑ": {"in the ab plane": "over 50", "along c": 1.3}, "hole_density_of_states_mass_mₑ": 8.2, "effective_density_of_valence_states_at_300_K_per_cm3": 5.9e+20, "distance_to_the_next_valence_band_eV": 0.59}, "structure": {"cell": {"a": 8.586, "c": 4.268}, "sites": [["Y", "1a", 0, 0, 0], ["Cu", "1c", 0.5, 0.5, 0], ["Mg", "2f", 0, 0.5, 0], ["Mg", "4j", 0.2619, 0.2619, 0], ["Mg", "4m", 0.2652, 0, 0.5], ["Mg", "4o", 0.2563, 0.5, 0.5], ["O", "1b", 0, 0, 0.5], ["O", "1d", 0.5, 0.5, 0.5], ["O", "2e", 0, 0.5, 0.5], ["O", "4k", 0.2495, 0.2495, 0.5], ["O", "4l", 0.2577, 0, 0], ["O", "4n", 0.2347, 0.5, 0]], "relaxed_in": "r²SCAN", "starting_structure": "a calculated one from the Alexandria database"}, "ground_state": {"method": "r²SCAN", "program": "dft", "energy_above_hull_meV_per_atom": 105, "magnetic_order": "none"}, "notes_on_the_results": {"notes": ["Holes: 180 mₑ in the ab plane and 1.27 along c, with a harmonic mean of 3.76. Their density-of-states mass, with all bands and valleys, is 8.21 mₑ. At the edge's own wavevector, the next band lies 0.69 eV lower. Among the states within 0.1 eV of the edge, that vertical distance falls to about 0.59 eV.", "The gap of these bands, 0.82 eV, is well under HSE06's with spin–orbit coupling, 2.18, so their edges may be other states than the real ones, or have other shapes.", "The remaining notes are on the crystal's structure and ground state.", "Learned potentials relaxed some other structures of this formula and put them higher, and DFT didn't calculate them, so one may still be lower."], "on_the_method": {"known_error": "We have no test on bands as narrow as its holes', whose masses depend strongly on the functional, and whose real carriers often hop as small polarons."}}, "run_times": {"this_property": ["r²SCAN single point with band energies, 6 runs (32 atoms, 72 k-points): from 8 s (bands at 24 k-points) to 32 s (bands at 320 k-points) on 16 vCPUs (AMD EPYC), summing to 1.7 min.", "BoltzTraP2, band interpolation and Boltzmann transport (32 atoms, 2 bands, 159 irreducible k-points): 6 s on 4 vCPUs (AMD EPYC).", "Together these used 27 vCPU-minutes."]}}